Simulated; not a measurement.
{"formula": "ScMg3Cu4", "space_group": "P4/mmm", "property": "plasma frequency and Fermi velocity", "method": {"name": "r²SCAN", "program": "The DFT code and BoltzTraP2 26.3.1", "known_error": "In our tests on 28 metals, its plasma frequencies missed the measured ones by 13% in the median and were mostly too high, most of all in the magnets Fe and FeSn, at 1.7 and 2.6 times the measured."}, "notes": ["BoltzTraP2 interpolated the bands from 990 irreducible k-points. The sums over the Fermi surface are at 300 K, without spin–orbit coupling. The plasma frequency is Drude's, unscreened. All electrons are taken to have one mean free path λ, which isn't calculated. Correlations that make electrons heavier are left out."], "values": {"plasma_frequency_eV": 6.1, "rms_fermi_velocity_1e5_m_per_s": 7.17, "resistivity_times_mean_free_path_1e-16_ohm_m2": 9.85, "lowest_plasma_frequency_eV": 5.98, "highest_plasma_frequency_eV": 6.32, "resistivity_times_mean_free_path_along_best_axis_1e-16_ohm_m2": 8.84, "resistivity_times_mean_free_path_along_worst_axis_1e-16_ohm_m2": 10.4}, "structure": {"cell": {"a": 4.447, "c": 6.355}, "sites": [["Sc", "1a", 0, 0, 0], ["Mg", "1b", 0, 0, 0.5], ["Mg", "1c", 0.5, 0.5, 0], ["Mg", "1d", 0.5, 0.5, 0.5], ["Cu", "4i", 0, 0.5, 0.2513]], "relaxed_in": "r²SCAN", "starting_structure": "a calculated one from the Alexandria database"}, "ground_state": {"method": "r²SCAN", "program": "dft", "energy_above_hull_meV_per_atom": 65, "magnetic_order": "none"}, "notes_on_the_results": {"notes": ["The plasma frequency is 5.98 eV in the ab plane and 6.32 along c, with a root mean square of 6.10. On their own k-mesh, these sums have 0.43 states per eV and atom at the Fermi level.", "The resistivity times λ is 10.4 × 10⁻¹⁶ Ω m² in the ab plane and 8.84 along c, with a harmonic mean of 9.85."]}, "run_times": {"this_property": ["r²SCAN single point with band energies, 2 runs (8 atoms, 384 k-points): 11 s (bands at 72 k-points) and 14 s (bands at 168 k-points) on 4 vCPUs (AMD EPYC).", "r²SCAN single point with band energies, 5 runs (8 atoms, 384 k-points): from 9 s (bands at 396 k-points) to 14 s (bands at 320 k-points) on 16 vCPUs (AMD EPYC), summing to 58 s.", "BoltzTraP2, band interpolation and Boltzmann transport, 4 runs (8 atoms, 6 bands): from 10 s (72 irreducible k-points) to 14 s (990 irreducible k-points) on 4 vCPUs (AMD EPYC), summing to 44 s.", "Together these used 20 vCPU-minutes."]}}